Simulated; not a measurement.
{"formula": "Ag2SeO3", "space_group": "P2_1/c", "property": "electronic permittivity and Born charges", "method": {"name": "HSE06 perturbation theory, with the ions held, on the structure from r²SCAN", "program": "dft", "known_error": "In our tests of HSE06 on 19 crystals without moments, the electronic permittivity was typically 2% from the measured one, and at worst 35% too low."}, "notes": ["The indices and the reflectance, at normal incidence, hold well below the gap and above the vibrations, and the polarisability is by Clausius and Mossotti's relation. A single permittivity is a mean over directions, and the single index and the reflectance follow from the mean electronic permittivity. The principal indices are listed lowest first, and the birefringence is their spread.", "Tensors have x along a and y in the plane of a and b, and a Born tensor is that of the atom at its site's listed position, with a row for each direction of the field. An element's sites are numbered in the structure's order.", "The structure's stability wasn't tested in HSE06.", "The remaining notes are on the crystal's structure and ground state.", "r²SCAN puts Cu's and Ag's filled d levels too high, so such a compound's gap is typically 0.8 to 1.5 eV too narrow, and can close."], "values": {"electronic_permittivity": 4.08, "refractive_index": 2.02, "principal_refractive_indices": [1.973, 2.039, 2.048], "birefringence": 0.075, "reflectance_below_the_gap": 0.114, "electronic_polarisability_Å3_per_formula_unit": 10.6, "electronic_permittivity_tensor": [[4.08, 0, 0.12], [0, 4.2, 0], [0.12, 0, 3.97]], "born_charges_e": [{"site": "Ag1", "mean": 1.35, "tensor": [[1.38, 0.09, -0.05], [0.09, 1.33, 0.06], [-0.04, 0.09, 1.34]]}, {"site": "Ag2", "mean": 1.36, "tensor": [[1.43, 0.07, 0.14], [0.09, 1.34, 0.17], [0.12, 0.22, 1.3]]}, {"site": "Se", "mean": 2.61, "tensor": [[2.54, 0.17, 0.78], [-0.06, 3.26, -0.08], [0.79, 0.08, 2.03]]}, {"site": "O1", "mean": -1.75, "tensor": [[-2.42, -0.15, -0.02], [-0.2, -1.4, -0.09], [-0.73, -0.06, -1.44]]}, {"site": "O2", "mean": -1.78, "tensor": [[-1.44, -0.29, -0.3], [-0.04, -2.3, -0.87], [-0.04, -0.22, -1.59]]}, {"site": "O3", "mean": -1.79, "tensor": [[-1.49, -0.53, -0.55], [-0.12, -2.24, -0.67], [-0.1, -0.25, -1.64]]}]}, "structure": {"cell": {"a": 4.821, "b": 10.358, "c": 6.986, "beta": 89.7}, "sites": [["Ag", "4e", 0.2293, 0.0848, 0.1271], ["Ag", "4e", 0.2217, 0.7492, 0.0965], ["Se", "4e", 0.2515, 0.0924, 0.6578], ["O", "4e", 0.1034, 0.6064, 0.8557], ["O", "4e", 0.2739, 0.5347, 0.313], ["O", "4e", 0.3124, 0.2186, 0.812]], "relaxed_in": "r²SCAN", "starting_structure": "a calculated one from the Materials Project"}, "ground_state": {"method": "r²SCAN", "program": "dft", "energy_above_hull_meV_per_atom": 0, "magnetic_order": "none"}, "run_times": {"this_property": ["HSE06 single point (24 atoms, 12 k-points): 24 s on 16 vCPUs (AMD EPYC).", "HSE06 DFPT permittivity and Born charges with their ground state (24 atoms, 12 k-points): 11 min on 16 vCPUs (AMD EPYC).", "Together these used 3.0 vCPU-hours."]}}